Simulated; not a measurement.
{"formula": "Mg5Ag3In", "space_group": "P6_3/mcm", "property": "electric field gradients and quadrupole couplings", "method": {"name": "r²SCAN", "program": "dft", "known_error": "In our tests on 74 crystals, 83 quadrupole couplings of various elements lay typically 10% from the measured ones, and within 25% four times in five, though small ones can be far off."}, "notes": ["Spin–orbit coupling is left out, which can move the gradients at and beside In. In our tests it moved some heavy elements' by next to nothing, and Bi's in Bi₂Se₃ by over half."], "caution": "Some of these results are doubtful; see the notes after them.", "structure": {"cell": {"a": 8.308, "c": 5.919}, "sites": [["Mg", "4d", "1/3", "2/3", 0], ["Mg", "6g", 0.3287, 0, 0.25], ["Ag", "6g", 0.6556, 0, 0.25], ["In", "2b", 0, 0, 0]], "relaxed_in": "r²SCAN", "starting_structure": "a calculated one from the Alexandria database"}, "values": {"sites": null}, "ground_state": {"method": "r²SCAN", "program": "dft", "energy_above_hull_meV_per_atom": 64, "magnetic_order": "none"}, "notes_on_the_results": {"notes": ["The gradients are for atoms at rest. Vzz is the tensor's principal value of largest size, in 10²¹ V/m², and η its asymmetry. C_Q is the size of eQVzz/h, for ¹¹⁵In, which has spin 9/2 and Q = +772 mb (Stone, IAEA, INDC(NDS)-0833, 2021). A site's number counts its element's sites in the structure's order. None is given as a value, since a gradient at In didn't settle.", "The gradient at In didn't settle, since its Vzz of about +0.36 changes by 1.37 on a coarser mesh of k-points.", "Vzz at other sites: Mg1 −0.39, Mg2 +0.66, Ag −2.98.", "At another element's site that isn't called unsure, a coarser mesh of k-points may change the gradient by up to a quarter, or by 0.04 × 10²¹ V/m² where it is small."]}, "run_times": {"this_property": ["r²SCAN single point with electric field gradients (18 atoms, 704 k-points): 21 s on 16 vCPUs (Intel Xeon).", "r²SCAN single point with electric field gradients (18 atoms, 324 k-points): 52 s on 4 vCPUs (Intel Xeon).", "Together these used 9.1 vCPU-minutes."]}}